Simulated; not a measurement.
{"formula": "RbVSe2", "space_group": "Fddd", "property": "a calculation that gave no result", "of": {"calculation": "the phonons' Boltzmann equation", "settings": {"functional": "r2SCAN", "temperature": 300, "grain": 100}}, "method": {"name": "the phonons' Boltzmann equation, for the crystal as relaxed in r²SCAN+rVV10", "program": "dft"}, "notes": ["The remaining notes are on the crystal's structure and ground state.", "Without a U, the gap in r²SCAN+rVV10 of a compound with moments on an open d shell can be several times too narrow.", "r²SCAN+rVV10 can choose the wrong magnetic order, or give one to a crystal that really has none."], "caution": "Some of these results are doubtful; see the notes after them.", "structure": {"origin_choice": 2, "cell": {"a": 5.937, "b": 13.489, "c": 24.203}, "sites": [["Rb", "16g", 0.125, 0.125, 0.3023], ["V", "8a", 0.125, 0.125, 0.125], ["V", "8b", 0.125, 0.125, 0.625], ["Se", "32h", 0.1211, 0.2756, 0.429]], "relaxed_in": "r²SCAN+rVV10", "starting_structure": "a calculated one from the Materials Project"}, "ground_state": {"method": "r²SCAN+rVV10", "program": "dft", "energy_above_hull_meV_per_atom": 64, "magnetic_order": "antiferromagnetic"}, "notes_on_the_results": {"notes": ["The conductivity isn't settled, since the fitted force constants miss the harmonic forces by 21.0%, where the limit is 15%. That is a failure of the fit, which in a magnet or a metal can come of the electrons changing their state as the atoms move.", "The remaining notes are on the crystal's structure and ground state.", "In its magnetic order, a distortion strains the crystal by up to 0.3% and shifts atoms by up to 0.09 Å, which is averaged out in the structure that is given."]}, "run_times": {"this_calculation": ["Drawing of randomly displaced supercells: 2 s on 4 vCPUs (AMD EPYC).", "r²SCAN+rVV10 single point, 50 runs (spin-polarised): from 2.1 min (96 atoms, 3 k-points) to 13 min (160 atoms, 2×2×2 k-mesh) on 16 vCPUs (AMD EPYC), summing to 4.0 h.", "PBEsol+U single point, 4 runs (32 atoms, spin-polarised): from 12 s (12 k-points) to 39 s (48 k-points) on 16 vCPUs (AMD EPYC), summing to 1.7 min.", "PBEsol+U search for the lowest filling of the orbitals (32 atoms, 4 k-points, spin-polarised, light settings): 2.1 min on 16 vCPUs (AMD EPYC).", "PBEsol+U relaxation (32 atoms, 24 k-points, spin-polarised, 7 steps): 61 s on 16 vCPUs (AMD EPYC).", "PBEsol+U single point with band energies, 2 runs (32 atoms, 45 k-points, spin-polarised): 71 s (bands at 29 k-points) and 1.9 min (bands at 70 k-points) on 16 vCPUs (AMD EPYC).", "PBEsol+U DFPT permittivity and Born charges with their ground state (32 atoms, 30 k-points, further k-points of its own for the field's response, spin-polarised): 14 min on 16 vCPUs (AMD EPYC).", "phono3py, harmonic phonons, after a fit of force constants to given forces (16 atoms, 540 q-points): 64 s on 16 vCPUs (AMD EPYC).", "Together these used 71 vCPU-hours."]}}